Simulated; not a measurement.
{"formula": "WSi2O6", "space_group": "C2/c", "property": "infrared spectrum", "method": {"name": "r²SCAN+U (U = 3 eV on W), from the harmonic vibrations at Γ and the Born charges, with those charges from Berry phases, and with the electronic permittivity in HSE06", "program": "dft", "known_error": "In our tests of r²SCAN on 200 measured infrared and Raman lines of 41 crystals, half of the frequencies were within 1.6% and nine in ten within 7%, soft ones worst, but no intensity was compared with a measurement; none of those tests was on a magnet."}, "notes": ["In our tests HSE06's electronic permittivity was 5% below the measured one in MnO, and 7 to 25% below PBEsol+U's in four oxides.", "By symmetry, the optical modes are 13Ag + 14Bg, seen in Raman spectra alone; and 12Au + 12Bu, seen in infrared spectra alone.", "Only a few kinds of bond are examined in naming a mode's motion, so it may also stretch others.", "The lines are at their harmonic, transverse frequencies. Stability away from Γ wasn't calculated. Intensities are areas, averaged over directions and for a mole of the formula as it's written. A relative one has the largest as 100, and is null where symmetry forbids the line. Brackets give the direction of the field that is absorbed. Only the main shares of the kinetic energy are given.", "The values leave out spin–orbit coupling.", "The remaining notes are on the crystal's structure and ground state.", "The gap in r²SCAN+U may be too narrow, but a U on Mo or W can also open a gap in a crystal that is really a metal.", "The magnetic orders were compared without spin–orbit coupling, which is strong on W, and can change which is lowest.", "r²SCAN+U can choose the wrong magnetic order, or give one to a crystal that really has none."], "caution": "Some of these results are doubtful; see the notes after them.", "structure": {"cell": {"a": 9.724, "b": 9.093, "c": 5.373, "beta": 110.65}, "sites": [["W", "4e", 0, 0.1061, 0.25], ["Si", "8f", 0.1933, 0.4187, 0.2457], ["O", "8f", 0.1237, 0.0641, 0.6352], ["O", "8f", 0.1397, 0.2516, 0.2082], ["O", "8f", 0.1387, 0.4977, 0.4636]], "relaxed_in": "r²SCAN+U (U = 3 eV on W)", "starting_structure": "a calculated one from the Alexandria database"}, "values": {"infrared_active_lines": 24, "strongest_line_cm-1": 797, "its_intensity_km_per_mol": 1613, "total_intensity_km_per_mol": 8834, "highest_polar_longitudinal_frequency_cm-1": 1217, "lines": [{"frequency_cm-1": 102, "symmetry": "Bu (⊥ b)", "relative_intensity": 0, "raman_active": false, "kinetic_energy": "O 91%"}, {"frequency_cm-1": 105, "symmetry": "Bg", "relative_intensity": null, "raman_active": true, "kinetic_energy": "W 77%"}, {"frequency_cm-1": 119, "symmetry": "Ag", "relative_intensity": null, "raman_active": true, "kinetic_energy": "O 82%"}, {"frequency_cm-1": 126, "symmetry": "Bg", "relative_intensity": null, "raman_active": true, "kinetic_energy": "O 60%, Si 25%"}, {"frequency_cm-1": 131, "symmetry": "Bu (⊥ b)", "relative_intensity": 5, "raman_active": false, "kinetic_energy": "O 49%, W 32%, Si 19%"}, {"frequency_cm-1": 148, "symmetry": "Ag", "relative_intensity": null, "raman_active": true, "kinetic_energy": "W 79%"}, {"frequency_cm-1": 166, "symmetry": "Ag", "relative_intensity": null, "raman_active": true, "kinetic_energy": "O 68%, Si 31%"}, {"frequency_cm-1": 166, "symmetry": "Bg", "relative_intensity": null, "raman_active": true, "kinetic_energy": "W 76%, O 20%"}, {"frequency_cm-1": 167, "symmetry": "Au (∥ b)", "relative_intensity": 2, "raman_active": false, "kinetic_energy": "O 66%, W 19%"}, {"frequency_cm-1": 202, "symmetry": "Bg", "relative_intensity": null, "raman_active": true, "kinetic_energy": "O 88%"}, {"frequency_cm-1": 217, "symmetry": "Bu (⊥ b)", "relative_intensity": 1, "raman_active": false, "kinetic_energy": "O 65%, W 21%"}, {"frequency_cm-1": 222, "symmetry": "Ag", "relative_intensity": null, "raman_active": true, "kinetic_energy": "O 70%, Si 30%"}, {"frequency_cm-1": 239, "symmetry": "Au (∥ b)", "relative_intensity": 0, "raman_active": false, "kinetic_energy": "O 85%"}, {"frequency_cm-1": 255, "symmetry": "Bu (⊥ b)", "relative_intensity": 17, "raman_active": false, "kinetic_energy": "O 85%"}, {"frequency_cm-1": 262, "symmetry": "Bg", "relative_intensity": null, "raman_active": true, "kinetic_energy": "O 91%"}, {"frequency_cm-1": 276, "symmetry": "Au (∥ b)", "relative_intensity": 0, "raman_active": false, "kinetic_energy": "O 87%"}, {"frequency_cm-1": 312, "symmetry": "Ag", "relative_intensity": null, "raman_active": true, "kinetic_energy": "O 91%"}, {"frequency_cm-1": 314, "symmetry": "Bg", "relative_intensity": null, "raman_active": true, "kinetic_energy": "O 90%"}, {"frequency_cm-1": 351, "symmetry": "Bu (⊥ b)", "relative_intensity": 6, "raman_active": false, "kinetic_energy": "O 85%"}, {"frequency_cm-1": 352, "symmetry": "Bg", "relative_intensity": null, "raman_active": true, "kinetic_energy": "O 84%"}, {"frequency_cm-1": 363, "symmetry": "Bu (⊥ b)", "relative_intensity": 4, "raman_active": false, "kinetic_energy": "O 68%, Si 30%"}, {"frequency_cm-1": 371, "symmetry": "Au (∥ b)", "relative_intensity": 21, "raman_active": false, "kinetic_energy": "O 87%"}, {"frequency_cm-1": 374, "symmetry": "Ag", "relative_intensity": null, "raman_active": true, "kinetic_energy": "O 85%"}, {"frequency_cm-1": 384, "symmetry": "Au (∥ b)", "relative_intensity": 0, "raman_active": false, "kinetic_energy": "O 80%, Si 20%"}, {"frequency_cm-1": 396, "symmetry": "Ag", "relative_intensity": null, "raman_active": true, "kinetic_energy": "O 74%, Si 25%"}, {"frequency_cm-1": 437, "symmetry": "Bg", "relative_intensity": null, "raman_active": true, "kinetic_energy": "Si 52%, O 42%"}, {"frequency_cm-1": 449, "symmetry": "Au (∥ b)", "relative_intensity": 4, "raman_active": false, "kinetic_energy": "O 62%, Si 36%"}, {"frequency_cm-1": 456, "symmetry": "Bu (⊥ b)", "relative_intensity": 50, "raman_active": false, "kinetic_energy": "O 67%, Si 28%"}, {"frequency_cm-1": 497, "symmetry": "Au (∥ b)", "relative_intensity": 3, "raman_active": false, "kinetic_energy": "O 64%, Si 32%"}, {"frequency_cm-1": 507, "symmetry": "Ag", "relative_intensity": null, "raman_active": true, "kinetic_energy": "O 75%, Si 23%"}, {"frequency_cm-1": 524, "symmetry": "Bg", "relative_intensity": null, "raman_active": true, "kinetic_energy": "O 95%"}, {"frequency_cm-1": 557, "symmetry": "Bg", "relative_intensity": null, "raman_active": true, "kinetic_energy": "O 66%, Si 30%"}, {"frequency_cm-1": 579, "symmetry": "Bu (⊥ b)", "relative_intensity": 15, "raman_active": false, "kinetic_energy": "O 72%, Si 22%"}, {"frequency_cm-1": 592, "symmetry": "Ag", "relative_intensity": null, "raman_active": true, "kinetic_energy": "O 70%, Si 28%"}, {"frequency_cm-1": 621, "symmetry": "Au (∥ b)", "relative_intensity": 23, "raman_active": false, "kinetic_energy": "O 87%"}, {"frequency_cm-1": 632, "symmetry": "Bu (⊥ b)", "relative_intensity": 36, "raman_active": false, "kinetic_energy": "Si 52%, O 47%"}, {"frequency_cm-1": 690, "symmetry": "Ag", "relative_intensity": null, "raman_active": true, "kinetic_energy": "O 58%, Si 42%"}, {"frequency_cm-1": 795, "symmetry": "Au (∥ b)", "relative_intensity": 0, "raman_active": false, "kinetic_energy": "O 72%, Si 28%", "motion": "stretches Si–O"}, {"frequency_cm-1": 795, "symmetry": "Bg", "relative_intensity": null, "raman_active": true, "kinetic_energy": "O 65%, Si 35%", "motion": "stretches Si–O"}, {"frequency_cm-1": 797, "symmetry": "Bu (⊥ b)", "relative_intensity": 100, "raman_active": false, "kinetic_energy": "O 73%, Si 27%", "motion": "stretches Si–O"}, {"frequency_cm-1": 814, "symmetry": "Au (∥ b)", "relative_intensity": 0, "raman_active": false, "kinetic_energy": "Si 83%, O 17%", "motion": "stretches Si–O"}, {"frequency_cm-1": 821, "symmetry": "Bg", "relative_intensity": null, "raman_active": true, "kinetic_energy": "Si 74%, O 26%", "motion": "stretches Si–O"}, {"frequency_cm-1": 870, "symmetry": "Ag", "relative_intensity": null, "raman_active": true, "kinetic_energy": "O 67%, Si 33%", "motion": "stretches Si–O"}, {"frequency_cm-1": 911, "symmetry": "Bg", "relative_intensity": null, "raman_active": true, "kinetic_energy": "O 69%, Si 30%", "motion": "stretches Si–O"}, {"frequency_cm-1": 985, "symmetry": "Bu (⊥ b)", "relative_intensity": 37, "raman_active": false, "kinetic_energy": "O 67%, Si 33%", "motion": "stretches Si–O"}, {"frequency_cm-1": 1031, "symmetry": "Au (∥ b)", "relative_intensity": 99, "raman_active": false, "kinetic_energy": "O 78%, Si 22%", "motion": "stretches Si–O"}, {"frequency_cm-1": 1070, "symmetry": "Ag", "relative_intensity": null, "raman_active": true, "kinetic_energy": "O 75%, Si 25%", "motion": "stretches Si–O"}, {"frequency_cm-1": 1087, "symmetry": "Bu (⊥ b)", "relative_intensity": 86, "raman_active": false, "kinetic_energy": "O 74%, Si 26%", "motion": "stretches Si–O"}, {"frequency_cm-1": 1093, "symmetry": "Ag", "relative_intensity": null, "raman_active": true, "kinetic_energy": "O 75%, Si 25%", "motion": "stretches Si–O"}, {"frequency_cm-1": 1126, "symmetry": "Au (∥ b)", "relative_intensity": 35, "raman_active": false, "kinetic_energy": "O 88%", "motion": "stretches Si–O"}, {"frequency_cm-1": 1126, "symmetry": "Bg", "relative_intensity": null, "raman_active": true, "kinetic_energy": "O 90%", "motion": "stretches Si–O"}]}, "ground_state": {"method": "r²SCAN+U", "program": "dft", "energy_above_hull_meV_per_atom": 84, "magnetic_order": "ferromagnetic", "kind_of_order_is_decided_in_this_method": false}, "notes_on_the_results": {"notes": ["The second strongest line, at 1031 cm⁻¹, is 99% as strong as the strongest, so a small error could make them change places.", "The Born charges, as means over directions and each element's atoms, are 4.53 for W, 3.70 for Si and −1.99 for O. A line's dipole needn't follow from the mean Born charges, since their principal values run from 2.97 to 4.48 for Si and from −4.09 to −0.91 for O.", "The remaining notes are on the crystal's structure and ground state.", "Started from a learned potential's guess instead, DFT relaxes the crystal into another form, with space group C2/c and 11.99 Å³ per atom, which is 10 meV per atom lower.", "Another structure of this formula, one from the Materials Project in space group C2/c too, with much the same sites but 3% smaller in volume, lies 10 meV per atom below the crystal.", "The magnetic order is undecided, since the lowest states are too close to rank with confidence.", "The gap depends on the order: in r²SCAN+U and on the same k-points, another state, with opposed spins and no net moment, has a gap that is 0.06 eV wider.", "A U works against bonds between atoms of Mo or W, and favours moments in their place: in our tests with r²SCAN, it removed the pairs of MoO₂'s measured structure, and took the real La₂Mo₂O₇ from 9 to 67 meV per atom above the hull. Here such atoms have moments and lie near enough to bond, so those moments, the structure and any gap may be false, and the crystal may seem more stable than it is."]}, "run_times": {"this_property": ["r²SCAN+U finite-difference Γ-point phonons with their ground state (18 atoms, 75 k-points, spin-polarised): 11 min on 16 vCPUs (AMD EPYC).", "r²SCAN+U single point with Berry-phase polarisation, 28 runs (18 atoms, 150 k-points, spin-polarised): 57 s to 2.9 min each on 16 vCPUs, summing to 46 min.", "HSE06 single point (18 atoms, 24 k-points, spin-polarised): 1.9 min on 16 vCPUs (AMD EPYC).", "HSE06 DFPT permittivity and Born charges with their ground state (18 atoms, 24 k-points, 96-point k-mesh for the field's response in a reduced basis, 288-point k-mesh for the sum of the electric susceptibility, 12-point k-mesh for the exact exchange in that response, spin-polarised): 71 min on 32 vCPUs (AMD EPYC).", "Together these used 54 vCPU-hours."]}}